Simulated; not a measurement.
{"formula": "Na2Cr2HfS6", "space_group": "C2/m", "property": "electric field gradients and quadrupole couplings", "method": {"name": "r²SCAN", "program": "dft", "known_error": "In our tests on 74 crystals, none a known magnet or with a U, 83 quadrupole couplings lay typically 10% from the measured ones, but small ones can be far off, and in four salts with nearly degenerate d orbitals Fe's Mössbauer splittings were mostly 1.6 to 3 times too large."}, "notes": ["The gradients are for atoms at rest. Vzz is the tensor's principal value of largest size. A coupling is the size of eQVzz/h, for the isotope's tabulated quadrupole moment Q (Stone, IAEA, INDC(NDS)-0833, 2021). A site's number counts its element's sites in the structure's order.", "Spin–orbit coupling is left out, which can move the gradients at and beside Hf. In our tests it moved some heavy elements' by next to nothing, and Bi's in Bi₂Se₃ by over half.", "The gradients are those of the magnetic state, whose order, uneven filling of the orbitals or slight distortion can give a site a gradient or an asymmetry that the structure's symmetry forbids. Where it makes a site's atoms differ, the largest is given. An NQR line leaves out the hyperfine field of that order, which would split it.", "The remaining notes are on the crystal's structure and ground state.", "r²SCAN can choose the wrong magnetic order, or give one to a crystal that really has none."], "caution": "Some of these results are doubtful; see the notes after them.", "structure": {"cell": {"a": 6.15, "b": 10.67, "c": 7.012, "beta": 106.75}, "sites": [["Na", "4g", 0, 0.1644, 0], ["Cr", "4h", 0, 0.3338, 0.5], ["Hf", "2c", 0, 0, 0.5], ["S", "4i", 0.2775, 0, 0.2933], ["S", "8j", 0.2394, 0.1737, 0.7039]], "relaxed_in": "r²SCAN", "starting_structure": "a guess, made by putting other elements into another crystal's structure, and relaxing or resizing it with learned potentials"}, "values": {"sites": {"Na": {"Vzz_1e21_V_per_m2": -0.49, "asymmetry": 0.12, "Vzz_axis": "at 40° to its shortest bond (to S)", "isotope": "23Na", "quadrupole_coupling_size_MHz": 1.24, "highest_NQR_line_MHz": 0.621}, "Cr": {"Vzz_1e21_V_per_m2": -0.8, "asymmetry": 0.46, "isotope": "53Cr", "quadrupole_coupling_size_MHz": 2.9, "highest_NQR_line_MHz": 1.5}, "Hf": {"Vzz_1e21_V_per_m2": 3.99, "asymmetry": 0.91, "isotope": "177Hf", "quadrupole_coupling_size_MHz": 325, "highest_NQR_line_MHz": 63.5}, "S1": {"Vzz_1e21_V_per_m2": -4.35, "asymmetry": 0.32, "isotope": "33S", "quadrupole_coupling_size_MHz": 7.3, "highest_NQR_line_MHz": 3.71}, "S2": {"Vzz_1e21_V_per_m2": -4.08, "asymmetry": 0.51, "isotope": "33S", "quadrupole_coupling_size_MHz": 6.84, "highest_NQR_line_MHz": 3.56}}}, "ground_state": {"method": "r²SCAN", "program": "dft", "energy_above_hull_meV_per_atom": 0, "magnetic_order": "antiferromagnetic"}, "notes_on_the_results": {"notes": ["Where the asymmetry is near 1, Vzz's sign and axis say little.", "The remaining notes are on the crystal's structure and ground state.", "Without a U, the gap in r²SCAN of a compound with moments on an open d shell can be several times too narrow."]}, "run_times": {"this_property": ["r²SCAN single point with electric field gradients (22 atoms, 96 k-points, spin-polarised): 1.9 min on 16 vCPUs (Intel Xeon)."]}}